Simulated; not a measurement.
{"formula": "Ti3CuO", "space_group": "Cmcm", "property": "surface energy and work function", "of": {"face": "(0 0 1)", "terminations": ["TiCu, with Ti at 1.64 Å beneath it as cut", "Ti, with O at 0.40 Å beneath it as cut"]}, "method": {"name": "r²SCAN on a slab", "program": "our DFT code", "known_error": "In our r²SCAN tests, work functions were 0.2 eV too low on average and up to 0.7 (37 faces of 16 crystals), and five elements' mean surface energies within 21% of measurement; compounds' are untested."}, "notes": ["The surface stress is rough: in our test on one face of a metal, it went from 0.8 to 1.9 N/m with the mesh and the thickness.", "The cut breaks 31.5 Ti–Ti (2.90 to 3.28 Å), 18.9 Ti–Cu (2.58 to 2.73 Å) and 6.3 Ti–O (2.10 Å) bonds per nm², for the two new faces together.", "The slab's two sides differ, so its energy and stress are their means, and any pair of numbers is in the order of the terminations.", "The slab is bare and stoichiometric. A learned potential (PET-OMat) chose its cut and starting positions, from which r²SCAN relaxed it, with its middle held. A reconstruction may have been missed, and no other thickness was tried.", "The remaining notes are on the crystal's structure and ground state.", "r²SCAN binds monovalent Cu in oxides too weakly against divalent Cu and the metal, by about 0.1 eV for each Cu atom in our test against measurement. So it makes Cu₂O unstable against CuO and Cu, though the real one is stable."], "values": {"mean_surface_energy_J_per_m2": 2.2, "work_function_eV": [4.01, 3.55], "mean_tensile_surface_stress_averaged_over_directions_N_per_m": 2.9, "outer_atoms_move_out_from_slab_middle_A": [{"Ti": -0.07, "Cu": 0.05}, {"Ti": -0.17}]}, "structure": {"cell": {"a": 3.067, "b": 10.353, "c": 8.171}, "sites": [["Ti", "4c", 0, 0.0478, 0.25], ["Ti", "8f", 0, 0.3702, 0.0493], ["Cu", "4c", 0, 0.7468, 0.25], ["O", "4a", 0, 0, 0]], "relaxed_in": "r²SCAN", "starting_structure": "a calculated one, made by putting other elements into a structure from the Materials Project or the Crystallography Open Database and relaxing it with the learned potential PET-OMat", "slab": {"atoms": 20, "thickness_A": 16.3, "surface_cell": {"a": 3.07, "b": 5.4, "gamma": 73.5}}}, "ground_state": {"method": "r²SCAN", "program": "our DFT code", "energy_above_hull_meV_per_atom": 27, "magnetic_order": "none"}, "repeats": [{"of": "a slab", "report": ["VASP repeated this slab, with its atoms where our DFT code left them. Its figures, with our DFT code's in brackets, are: surface energy 2.2 J/m² (2.2 J/m²); surface stress 2.9 N/m (2.9 N/m); work function 4.01 and 3.56 eV (4.01 and 3.55 eV).", "Its runs were for 2 slabs together."]}], "run_times": {"this_property": ["The learned potential PET-OMat, first guess at the structure, which DFT may not use (10 atoms): 13 s on 4 vCPUs (Intel Xeon).", "The learned potential PET-OMat, screening and relaxations of candidate slabs, 3 runs (at most 112 atoms): from 41 s (1 face) to 4.4 min (14 faces) on 16 vCPUs (AMD EPYC), summing to 6.6 min.", "Our DFT code, r²SCAN relaxation in a fixed cell, 3 runs (cell with vacuum): from 58 s (30 atoms, 60 k-points, 5 steps) to 74 s (50 atoms, 30 k-points, 6 steps) on 16 vCPUs, summing to 3.4 min.", "Our DFT code, r²SCAN relaxation in a fixed cell (20 atoms, 84 k-points, cell with vacuum, 5 steps): 5 s on one H100 GPU.", "Our DFT code, r²SCAN single point, 4 runs: from 93 s (10 atoms, 1,584 k-points) to 8.8 min (20 atoms, 198 k-points, cell with vacuum) on 4 vCPUs (Intel Xeon), summing to 15 min.", "Our DFT code, r²SCAN single point, 4 runs: from 29 s (10 atoms, 1,638 k-points) to 94 s (60 atoms, 63 k-points, cell with vacuum) on 16 vCPUs (AMD EPYC), summing to 3.4 min.", "Together these used 4.6 vCPU-hours and 5 s of an H100.", "These runs were for 4 cuts of its faces together."]}}